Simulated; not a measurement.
{"formula": "V4Ni2C", "space_group": "Fd-3m", "property": "plasma frequency and Fermi velocity", "method": {"name": "r²SCAN", "program": "The DFT code and BoltzTraP2 26.3.1", "known_error": "In our tests on 28 metals, its plasma frequencies missed the measured ones by 13% in the median and were mostly too high, most of all in the magnets Fe and FeSn, at 1.7 and 2.6 times the measured."}, "notes": ["BoltzTraP2 interpolated the bands from 489 irreducible k-points. The sums over the Fermi surface are at 300 K, without spin–orbit coupling, averaged over magnetic domains. The plasma frequency is Drude's, unscreened. All electrons are taken to have one mean free path λ, which isn't calculated. Correlations that make electrons heavier are left out.", "These are the figures of the magnetic order that is given, and can change much with that order.", "The remaining notes are on the crystal's structure and ground state.", "r²SCAN can give a metal moments that are too large, or that the real one lacks, and can choose the wrong order."], "caution": "Some of these results are doubtful; see the notes after them.", "structure": {"origin_choice": 2, "cell": {"a": 10.866}, "sites": [["V", "16c", 0, 0, 0], ["V", "48f", 0.4413, 0.125, 0.125], ["Ni", "32e", 0.2077, 0.2077, 0.2077], ["C", "16d", 0.5, 0.5, 0.5]], "relaxed_in": "r²SCAN", "starting_structure": "a calculated one from the Alexandria database"}, "values": {"plasma_frequency_eV": 0.78, "rms_fermi_velocity_1e5_m_per_s": 1.33, "resistivity_times_mean_free_path_1e-16_ohm_m2": 121}, "ground_state": {"method": "r²SCAN", "program": "dft", "energy_above_hull_meV_per_atom": 0, "magnetic_order": "antiferromagnetic", "kind_of_order_is_decided_in_this_method": false}, "notes_on_the_results": {"notes": ["On their own k-mesh, these sums have 0.15 states per eV and atom at the Fermi level.", "In this method it has few carriers, whose number rests on a slight overlap of the bands, so these figures are only rough.", "The remaining notes are on the crystal's structure and ground state.", "The magnetic order is undecided, since the lowest states are too close to rank with confidence.", "In its magnetic order, a distortion shifts atoms by up to 0.04 Å, which is averaged out in the structure that is given."]}, "run_times": {"this_property": ["r²SCAN single point with band energies, 11 runs (28 atoms, 7×7×7 k-mesh, spin-polarised): from 64 s (bands at 32 k-points) to 4.5 min (bands at 244 k-points) on 16 vCPUs, summing to 30 min.", "BoltzTraP2, band interpolation and Boltzmann transport, 4 runs (28 atoms, 32 bands): from 7 s (32 irreducible k-points) to 9 s (489 irreducible k-points) on 4 vCPUs (AMD EPYC), summing to 30 s.", "Together these used 8.0 vCPU-hours."]}}